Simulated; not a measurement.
{"formula": "CdSiP2", "space_group": "I-42d", "property": "relaxed structure and ground state", "method": {"name": "r²SCAN+D3", "program": "dft", "in_general": "The crystal is relaxed with density functional theory in a plane-wave PAW code, using r²SCAN+D3, with spin. That is r²SCAN, a meta-GGA functional, with the D3(BJ) correction for dispersion forces. DFT starts from a learned potential's guess (PET-MAD or PET-OMat) where that lies near the starting structure, and from the starting structure too where the guess goes far. A few collinear magnetic orders are tried wherever a moment survives, and the relaxation keeps the starting symmetry unless such an order lowers it. All this is at 0 K, for perfectly ordered crystals, without zero-point energy, spin–orbit coupling or a Hubbard U. D3 adds an attraction between pairs of atoms, whose strength goes by their elements and their numbers of neighbours. It is used with Becke–Johnson damping and without its three-body term. D4 has one, but its pair terms differ too, since they depend on charges and have other fitted numbers. In the binding between layers, chains or molecules, that difference outweighed the triples in about half of 38 crystals that we compared. For some elements the pairs' strength can change abruptly with the number of neighbours, which put steps of up to 75 meV per atom in the energies of their measured crystals as we scaled the cells. Such steps turned up with Cr, Mn, Fe, Co, Ni, Ge, Mo, Tc, Ru, Pd, In, Sn, W, Re, Tl and Pb, though seldom with some of them."}, "structure": {"cell": {"a": 5.668, "c": 10.424}, "sites": [["Cd", "4a", 0, 0, 0], ["Si", "4b", 0, 0, 0.5], ["P", "8d", 0.2957, 0.25, 0.125]], "relaxed_in": "r²SCAN+D3", "starting_structure": "a calculated one from the Open Quantum Materials Database", "before_relaxation": {"space_group": "I-42d", "cell": {"a": 5.714, "c": 10.494}, "sites": [["Cd", "4a", 0, 0, 0], ["Si", "4b", 0, 0, 0.5], ["P", "8d", 0.296, 0.25, 0.125]]}}, "values": {"volume_Å3_per_atom": 20.93, "density_g_per_cm3": 4.02, "formation_energy_eV_per_atom": -0.286, "band_gap_eV": 1.57, "least_direct_gap_eV": 1.57, "magnetic_order": "none"}, "notes_on_the_results": {"notes": ["Relaxed CdSiP₂: space group I-42d, 8 atoms in the primitive cell, 20.93 Å³ per atom, 4.02 g/cm³", "Neighbours: Cd has 4 P at 2.55 Å [CdP₄ tetrahedron, angles 105 to 119°]. Si has 4 P at 2.25 Å [SiP₄ tetrahedron]. P has 2 Si at 2.25 Å (118° apart) and 2 Cd at 2.55 Å. The shortest Cd–Cd distance is 3.85 Å, Cd–Si 3.85 Å and Si–Si 3.85 Å.", "Formation energy: −0.286 eV per atom, from hcp Cd (space group P6_3/mmc), Si (space group Fd-3m) and black P (space group Cmce; measured enthalpies start from red P or else from white P, which lies higher).", "Magnetism: no moments survive from a start with parallel spins.", "Band gap (r²SCAN+D3): 1.57 eV, direct, at Γ."]}, "run_times": {"this_calculation": ["r²SCAN+D3 single point, 2 runs (8 atoms): 10 s (245 k-points) and 23 s (75 k-points, spin-polarised) on 4 vCPUs (Intel Xeon).", "r²SCAN+D3 relaxation (8 atoms, 75 k-points, 4 steps): 22 s on 4 vCPUs (Intel Xeon).", "r²SCAN+D3 single point with band energies, 2 runs (8 atoms, 75 k-points): 8 s (bands at 50 k-points) and 9 s (bands at 3 k-points) on 4 vCPUs.", "s-dftd3, D3 dispersion energies at several volumes (8 atoms): 1 s on 4 vCPUs (AMD EPYC).", "Together these used 4.9 vCPU-minutes."]}}